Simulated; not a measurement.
{"formula": "YCrRh4Ga2", "space_group": "P4/mmm", "property": "electric field gradients and quadrupole couplings", "method": {"name": "r²SCAN", "program": "dft", "known_error": "In our tests on 74 crystals, none a known magnet or with a U, 83 quadrupole couplings lay typically 10% from the measured ones, but small ones can be far off, and in four salts with nearly degenerate d orbitals Fe's Mössbauer splittings were mostly 1.6 to 3 times too large."}, "notes": ["The gradients are for atoms at rest. Vzz is the tensor's principal value of largest size. A coupling is the size of eQVzz/h, for the isotope's tabulated quadrupole moment Q (Stone, IAEA, INDC(NDS)-0833, 2021). A site's number counts its element's sites in the structure's order.", "The remaining notes are on the crystal's structure and ground state.", "r²SCAN puts the magnetic metals Cr, Fe and Co too low in energy beside many of their compounds, so one that has been made can seem unstable, most of all where that element is among its competing phases.", "r²SCAN can give a metal moments that are too large, or that the real one lacks, and can choose the wrong order."], "caution": "Some of these results are doubtful; see the notes after them.", "structure": {"cell": {"a": 4.338, "c": 6.388}, "sites": [["Y", "1a", 0, 0, 0], ["Cr", "1d", 0.5, 0.5, 0.5], ["Rh", "4i", 0, 0.5, 0.2735], ["Ga", "1b", 0, 0, 0.5], ["Ga", "1c", 0.5, 0.5, 0]], "relaxed_in": "r²SCAN", "starting_structure": "a calculated one from the Open Quantum Materials Database"}, "values": {"sites": {"Y": {"Vzz_1e21_V_per_m2": 1.57, "asymmetry": 0.11}, "Cr": {"Vzz_1e21_V_per_m2": 2.47, "asymmetry": 0.05, "isotope": "53Cr", "quadrupole_coupling_size_MHz": 8.97, "highest_NQR_line_MHz": 4.49}, "Rh": {"Vzz_1e21_V_per_m2": 0.81, "asymmetry": 0.79}, "Ga1": {"Vzz_1e21_V_per_m2": -1.36, "asymmetry": 0.0, "Vzz_axis": "along c", "isotope": "69Ga", "quadrupole_coupling_size_MHz": 5.61, "highest_NQR_line_MHz": 2.8}, "Ga2": {"Vzz_1e21_V_per_m2": 0.52, "asymmetry": 0.04, "Vzz_axis": "along c", "isotope": "69Ga", "quadrupole_coupling_size_MHz": 2.15, "highest_NQR_line_MHz": 1.08}}}, "ground_state": {"method": "r²SCAN", "program": "dft", "energy_above_hull_meV_per_atom": 28, "magnetic_order": "antiferromagnetic"}, "notes_on_the_results": {"notes": ["By Löwdin's projections, Ga1's p orbital along the axis of Vzz holds 0.77 electrons, and the two across it 0.77 each on average; Ga2's p orbital along the axis of Vzz holds 0.81 electrons, and the two across it 0.78 each on average. These counts move charge from anions to cations, so they compare only between sites with like neighbours, and to about 0.03 electron. In our tests an imbalance of under 0.2 electron followed the gradient poorly.", "At Y, Cr and Rh, a coarser mesh of k-points may change the gradient by up to a quarter, or by 0.04 × 10²¹ V/m² where it is small.", "The gradients are those of the magnetic state, whose order, uneven filling of the orbitals or slight distortion can give a site a gradient or an asymmetry that the structure's symmetry forbids. Where it makes a site's atoms differ, the largest is given. Vzz runs from +0.55 to +0.81 at Rh. An NQR line leaves out the hyperfine field of that order, which would split it."]}, "run_times": {"this_property": ["r²SCAN single point with electric field gradients, 2 runs (16 atoms, spin-polarised): 36 s (384 k-points) and 91 s (768 k-points) on 16 vCPUs (Intel Xeon).", "r²SCAN single point (16 atoms, 384 k-points, spin-polarised): 53 s on 16 vCPUs (Intel Xeon).", "Together these used 48 vCPU-minutes."]}}